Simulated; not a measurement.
{"step": "ZnF* → Zn* + F*", "face": "W(110)", "about": "Part of a network of reactions for the thermal atomic layer deposition of W on itself. The slab was cut from the crystal at rev-vdW-DF2's lattice (a = 3.172 Å), and is 6.7 Å thick, with its lowest 50% of atoms held. In rev-vdW-DF2's tests of this slab with Cl, CO and an adatom, a finer k-mesh than the energies' moved an energy of adsorption by up to 0.04 eV (2.1%), a wider cell (where the site was the same) by 0.010 eV (0.5%), and more held layers by 0.02 eV (0.8%), where the percentages are of those energies' mean size.", "method": "Plane-wave PAW DFT in our DFT code. rev-vdW-DF2 made the structures and vibrations, from starts that learned potentials proposed, and r²SCAN+rVV10, optB88-vdW and RPBE are single points on those structures. optB88-vdW is close kin to rev-vdW-DF2, so their agreement shows little, and RPBE has no dispersion, so it binds large fragments too weakly. A star marks what is adsorbed. Each fragment is alone in its cell on a clean face, where a film that grows is crowded and rough. Energies are electronic, with no zero-point energy unless they say so. The slab is W64, with its lowest 32 atoms held, in a cell of 1.14 nm² by 25 Å, with a dipole correction. Its k-mesh is 3×3 for structures and 3×3 for energies, which are extrapolated from a Gaussian smearing of 0.2 eV. Each energy had a search for lower electronic states. rev-vdW-DF2's also tested for a magnet, and the other methods have spin only where it found one. Wavenumbers are with the slab held still, so by the reduced mass the stretch of a bond to one of its atoms is too low, by up to about half where that atom is much the lighter. Reactants and products are each at their lowest found, and apart, from runs that aren't among those timed here. Atoms count as bonded within 1.22 times the sum of their covalent radii plus 0.1 Å, and hollows of different stacking aren't told apart.", "search": "The learned potential PET-MAD began 18 scans and 40 guesses with the bonds half made, and refined the lowest, which it also tried at 24 other places. Another learned potential climbed from 32 copies of the lowest tops. DFT tried 3 of the lowest paths, and a lower one may exist. Moves between sites and conformers are taken to be faster than the step. One calculator jumped between all these structures, which is the likely cause of any warning on its trajectory's energy.", "known_errors": ["Against 15 barriers of small molecules on Ru, Rh, Ir and NiAl, derived from measurements (three are those of functionals that match molecular beams, one of them RPBE), the mean absolute error was 0.41 eV (46% of the mean size) in rev-vdW-DF2, 0.50 (55%) in r²SCAN+rVV10, 0.35 (39%) in optB88-vdW and 0.16 (18%) in RPBE. On average rev-vdW-DF2 put the 7 from the gas 0.56 eV (77%) too low, the 5 splittings on the surface 0.29 eV (31%) too low and the 3 recombinations 0.28 eV (22%) too high. In rev-vdW-DF2, 29 differences between them of over 0.2 eV (0.87 on average) were 58% off, and 86% had the right sign. So rev-vdW-DF2 missed our pass mark (0.2 eV and 25%, with differences under 50% off and 85% right in sign). RPBE met it. Trends between faces are barely tested. No measured case had a halogen, a precursor or a large ligand, or was on Mo or a silicide.", "In all 26 whole reactions that were checked against tabulated enthalpies (of metal halides, carbonyls and RuO₄), all four methods put the way from the gaseous precursor to the film too far uphill, by a mean 1.6 to 1.9 eV a molecule (47% to 57% of the mean size). Their spread doesn't show this error, and how it's shared among the steps is unknown.", "A random 162 steps were searched again on PET-MAD alone, about three times as hard and from another seed. In rev-vdW-DF2 its top was over 0.1 eV lower (about 14% of a typical barrier) in 24, and that much higher in 11. Only 10 of the lower ones were converged saddles that lead to the products, and those were at most 0.5 eV lower.", "As a test of the program alone, VASP made r²SCAN+rVV10 single points on the same structures for 1099 steps of smaller fragments without spin. Its barriers differed from our DFT code's by a mean 0.004 eV (0.6% of their mean size), and by at most 0.03."], "outcome": "The top is a saddle that was converged on DFT's forces, with a negative curvature along its mode. DFT relaxations from its two sides gave the structures before and after it. Those could stop at 0.05 eV/Å, so either may be a shelf and no true minimum.", "top_above_the_reactants_eV": {"rev-vdW-DF2": 0.04, "r²SCAN+rVV10": 0.18, "optB88-vdW": 0.02, "RPBE": 0.02, "range": "0.16 eV, of values near zero (0.16 eV without RPBE)"}, "reaction_energy_eV": {"rev-vdW-DF2": -0.27, "r²SCAN+rVV10": -0.28, "optB88-vdW": -0.25, "RPBE": -0.2, "range": "0.08 eV, 32% of their mean size (0.03 eV without RPBE)", "signs": "agree"}, "rates": {"about": "By transition-state theory, at kT/h over the highest in free energy of the top and the two sides, with no tunnelling, diffusion or count of equivalent paths. Where two fragments meet, a constant is per site, and is to be multiplied by both coverages. The adsorbate's atoms vibrate harmonically on a rigid slab, with imaginary modes and those under 50 cm⁻¹ raised to that, which understates the entropy of what is loosely bound.", "°C": [200, 300, 400], "forward": {"rev-vdW-DF2_zero_point_change_to_the_top_eV": -0.01, "rev-vdW-DF2_prefactor_over_the_top_at_300_°C_per_s": "3.0e+12", "log10_rate_constant_per_s": {"rev-vdW-DF2": [12.1, 12.2, 12.2], "r²SCAN+rVV10": [10.7, 11.0, 11.2], "optB88-vdW": [12.3, 12.3, 12.4], "RPBE": [12.3, 12.4, 12.4], "range": [1.6, 1.4, 1.2], "range_without_RPBE": [1.6, 1.3, 1.2]}}, "backward": {"rev-vdW-DF2_zero_point_change_to_the_top_eV": -0.01, "rev-vdW-DF2_prefactor_over_the_top_at_300_°C_per_s": "3.5e+12", "log10_rate_constant_per_s": {"rev-vdW-DF2": [9.3, 9.9, 10.3], "r²SCAN+rVV10": [7.8, 8.6, 9.2], "optB88-vdW": [9.7, 10.2, 10.5], "RPBE": [10.2, 10.6, 10.9], "range": [2.4, 2.0, 1.7], "range_without_RPBE": [1.9, 1.6, 1.3]}}}, "in_rev-vdW-DF2": {"apart": {"ZnF*": "Zn to 4 W; F to 1 W", "Zn*": "Zn to 4 W", "F*": "F to 2 W"}, "along_the_path": {"before": {"eV_against_the_top_on_the_structures_mesh": -0.04, "parting_Zn1–F2_Å": 2.08, "bonded": "Zn to 3 W; F to 1 W"}, "top": {"eV_against_the_top_on_the_structures_mesh": 0.0, "parting_Zn1–F2_Å": 2.56, "bonded": "Zn to 2 W; F to 1 W"}, "after": {"eV_against_the_top_on_the_structures_mesh": -0.28, "parting_Zn1–F2_Å": 4.03, "bonded": "Zn to 4 W; F to 1 W"}}, "at_the_top": {"bonds_to_the_slab_Å": {"Zn1–W(s)": [2.65, 2.72], "F2–W(s)": [1.95]}, "bader_charge_e": -0.52, "bader_charges_e": {"Zn1": 0.17, "F2": -0.7}, "work_function_eV": {"clean": 5.02, "with_it": 4.81}, "d_band_centre_of_the_bonded_atoms_when_clean_eV": 0.0, "largest_move_of_a_slab_atom_Å": 0.19, "wavenumbers_cm-1": "39i 57 95 130 143 480", "structure_Å": "Zn1 0.00 0.00 2.28; F2 -0.49 -2.51 2.14; W(s) -1.46 0.17 -0.01; W(s) 1.33 0.15 0.00; W(s) -0.55 -2.47 0.19"}}, "run_times": ["a search for a fragment's poses with the learned potential PET-MAD (66 atoms): 97 s on 16 vCPUs (Intel Xeon).", "a search for a step's saddles with the learned potential PET-MAD (66 atoms): 469 s on 16 vCPUs (AMD EPYC).", "rev-vdW-DF2 search for a saddle and its ends in our DFT code, with the learned potential PET-MAD choosing the steps, 2 runs (66 atoms): 680 to 2,064 s each on 16 vCPUs (AMD EPYC, Intel Xeon).", "rev-vdW-DF2 relaxation of a slab in our DFT code (64 atoms): 78 s on 16 vCPUs (Intel Xeon).", "rev-vdW-DF2 single point on a slab in our DFT code, with a search for lower electronic states, 3 runs (64 to 66 atoms): 122 to 455 s each on 16 vCPUs (AMD EPYC, Intel Xeon).", "r²SCAN+rVV10 single point on a slab in our DFT code, with a search for lower electronic states, 2 runs (64 to 66 atoms): 151 to 169 s each on 16 vCPUs (AMD EPYC).", "optB88-vdW single point on a slab in our DFT code, with a search for lower electronic states, 2 runs (64 to 66 atoms): 45 to 98 s each on 16 vCPUs (AMD EPYC, Intel Xeon).", "RPBE single point on a slab in our DFT code, with a search for lower electronic states, 2 runs (64 to 66 atoms): 29 to 47 s each on 16 vCPUs (AMD EPYC, Intel Xeon).", "searches for saddles and their ends with a learned potential, and not DFT (66 atoms): 9 s on one shared H100.", "rev-vdW-DF2 force constants of an adsorbate by finite differences in our DFT code (66 atoms): 276 s on 16 vCPUs (AMD EPYC)."]}